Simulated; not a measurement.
{"formula": "Bi5Al3Cl12", "space_group": "R-3c", "property": "large polarons", "method": {"name": "r²SCAN+rVV10, by Fröhlich's model and Feynman's solution of it, from the band masses, the Born charges and the vibrations at Γ, with the response to a field in r²SCAN", "program": "dft", "known_error": "In our tests on six simple semiconductors and halides, the electrons' coupling lay within 20% of the value that follows from measurements in five (listed by Devreese, arXiv:cond-mat/0004497) and was half of it in CuCl (whose measured phonon we took from memory), and holes, edges of d or f bands and compounds of Pb, Bi or Po weren't tested."}, "notes": ["Spin–orbit coupling is left out. Where an edge is made of the levels of Bi, other than s levels, it can change that carrier's mass severalfold, and the other values change with the mass.", "Masses are in electron masses, at the polar phonons' energy from each band edge, and α is the Fröhlich coupling. The model leaves out short-range forces, which can trap a carrier whatever its α.", "Here k is in the reciprocal vectors of the cell that is given.", "The remaining notes are on the crystal's structure and ground state.", "Without spin–orbit coupling, the gap in r²SCAN+rVV10 of a compound of Pb, Bi or Po can be far wider than the real one, as it is in PbTe and Bi₂Te₃.", "With spin–orbit coupling a gap in r²SCAN+rVV10 is usually too narrow, so it needn't be nearer the real one than the gap without."], "caution": "Some of these results are doubtful; see the notes after them.", "values": {"electron_frohlich_coupling": null, "electron_polaron_binding_meV": null, "electron_polaron_mass_m_e": null, "hole_frohlich_coupling": null, "hole_polaron_binding_meV": null, "hole_polaron_mass_m_e": null, "mean_longitudinal_polar_phonon_meV": null}, "structure": {"cell": {"a": 11.74, "c": 29.871}, "sites": [["Bi", "12c", 0, 0, 0.1711], ["Bi", "18e", 0.1606, 0, 0.25], ["Al", "18e", 0.5258, 0, 0.25], ["Cl", "36f", 0.0037, 0.4235, 0.1912], ["Cl", "36f", 0.0527, 0.216, 0.4103]], "relaxed_in": "r²SCAN+rVV10", "starting_structure": "a measured one from the Crystallography Open Database"}, "ground_state": {"method": "r²SCAN+rVV10", "program": "dft", "energy_above_hull_meV_per_atom": 16, "magnetic_order": "none"}, "notes_on_the_results": {"notes": ["A polar vibration is so soft that the coupling depends on small errors in the forces. The lowest polar one lies at 19 cm⁻¹, and its kinetic energy is 94% Bi. Adding (2.5 meV)² to the square of each vibration's energy changes the coupling by more than our limit of 8%.", "ε∞ is 4.09 and ε₀ is 11.5, and 1/ε∞ − 1/ε₀, as a mean over directions, is 0.158. The longitudinal polar modes that screen most lie between 7 and 64 meV. One mean stands for them only roughly. Of all this, only ε∞ counts as a value.", "Electrons, at the zone-boundary point k = (0, 0.5, 1): the conductivity mass is 1.8, and α uses ⟨√m⟩² = 3.0, over 2 bands. Summed over the polar modes, α is 9.14, and with a mean phonon of 14 meV the length √(ħ/2mω) is 9.3 Å. The polaron is bound by 170 meV, and its mass is 33. With the band's anisotropy, the coupling is taken to add to the polaron's mass as α = 7.33 would in a round band. The bands' mixing, which is left out, would make the polaron heavier. By direction and band, the masses run from about 1.6 to 26 or more, so one mass stands for them only roughly. The polaron's binding and mass are unsure, since so strongly coupled a carrier may well trap itself and hop, which a large polaron's model doesn't describe. None of these numbers for the electrons counts as a value, since they rest on that soft vibration, and since in some directions their band turns back short of the energy at which its mass is fitted, which can make the conductivity mass several times too light.", "Holes, at Γ: the conductivity mass is 5.7, and α uses ⟨√m⟩² = 5.6, over 2 bands. Summed over the polar modes, α is 12.47, and with a mean phonon of 14 meV the length √(ħ/2mω) is 6.9 Å. The polaron is bound by 279 meV, and its mass is 6200. With the band's anisotropy, the coupling is taken to add to the polaron's mass as α = 16.07 would in a round band. The bands' mixing, which is left out, would make the polaron heavier. By direction and band, the masses run from about 2.1 to 20 or more, so one mass stands for them only roughly. The polaron's binding and mass are unsure, since so strongly coupled a carrier may well trap itself and hop, which a large polaron's model doesn't describe. None of these numbers for the holes counts as a value, since they rest on that soft vibration.", "The lowest vibration at Γ, at 15 cm⁻¹, is too near zero to tell whether the crystal would distort.", "The remaining notes are on the crystal's structure and ground state.", "The ground state's band edges weren't searched for again with spin–orbit coupling, so its gap with that may be too wide."]}, "run_times": {"this_property": ["r²SCAN+rVV10 finite-difference Γ-point phonons with their ground state (40 atoms, 16 k-points): 7.7 min on 16 vCPUs (Intel Xeon).", "r²SCAN DFPT permittivity and Born charges with their ground state (40 atoms, 16 k-points, further k-points of its own for the field's response): 31 s on 16 vCPUs (Intel Xeon).", "r²SCAN+rVV10 single point with band energies, 2 runs (40 atoms, 2×2×2 k-mesh): 80 s (bands at 56 k-points) and 2.2 min (bands at 98 k-points) on 16 vCPUs (Intel Xeon).", "Together these used 3.1 vCPU-hours."]}}